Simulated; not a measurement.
{"formula": "CuCrZrS4", "space_group": "Imma", "property": "surface energy and band edges", "of": {"face": "(1 1 0)", "terminations": ["Cu, with S at 1.17 Å beneath it as cut", "S, with CrZrS2 at 0.11 Å beneath it as cut"]}, "method": {"name": "r²SCAN on a slab", "program": "dft"}, "notes": ["Those differ slightly, which adds to the error of any difference between the runs, and can by itself fail a check.", "The slab's two sides differ, so its energy and stress are their means, and any pair of numbers is in the order of the terminations.", "The slab is bare and stoichiometric. A learned potential (PET-OMat) chose its cut.", "The remaining notes are on the crystal's structure and ground state.", "r²SCAN can choose the wrong magnetic order, or give one to a crystal that really has none."], "caution": "Some of these results are doubtful; see the notes after them.", "values": {"mean_surface_energy_J_per_m2": null, "ionisation_energy_eV": null, "electron_affinity_eV": null}, "structure": {"cell": {"a": 7.245, "b": 7.204, "c": 10.112}, "sites": [["Cu", "4e", 0, 0.25, 0.6203], ["Cr", "4a", 0, 0, 0], ["Zr", "4c", 0.25, 0.25, 0.25], ["S", "8h", 0, -0.0006, 0.7581], ["S", "8i", 0.2291, 0.25, 0.9977]], "relaxed_in": "r²SCAN", "starting_structure": "a calculated one from the Materials Project", "slab": {"atoms": 112, "thickness_A": 20.4, "surface_cell": {"a": 10.11, "b": 10.22, "gamma": 90.0}}}, "ground_state": {"method": "r²SCAN", "program": "dft", "energy_above_hull_meV_per_atom": 0, "magnetic_order": "antiferromagnetic"}, "notes_on_the_results": {"notes": ["As cut, the slab seems to have an electric field inside, from a polar cut or from charge that passes between its sides, and it wasn't relaxed. Another termination of this face needn't have one. Such a field tilts a slab's levels, and makes its energy depend on its thickness. So its figures are unreliable, and none is given as a value.", "The cut breaks 3.9 Cr–S (2.45 Å), 3.9 Cu–S (2.28 to 2.30 Å) and 3.9 Zr–S (2.55 Å) bonds per nm², for the two new faces together.", "The remaining notes are on the crystal's structure and ground state.", "Without a U, the gap in r²SCAN of a compound with moments on an open d shell can be several times too narrow."], "on_the_method": {"known_error": "None applies, since it gives no value."}}, "run_times": {"this_property": ["The learned potential PET-OMat, first guess at the structure, which DFT may not use (28 atoms): 18 s on 4 vCPUs (Intel Xeon).", "The learned potential PET-OMat, screening and relaxations of candidate slabs, 4 runs: from 77 s (at most 96 atoms, 1 face) to 5.8 min (at most 200 atoms, 5 faces) on 16 vCPUs, summing to 11 min.", "r²SCAN single point, 15 runs (spin-polarised): from 28 s (56 atoms, 9 k-points, cell with vacuum) to 8.3 min (84 atoms, 64 k-points, cell with vacuum) on 16 vCPUs, summing to 50 min.", "r²SCAN single point (112 atoms, 36 k-points, spin-polarised, cell with vacuum): 5.6 min on 32 vCPUs (AMD EPYC).", "r²SCAN single point, 3 runs (28 atoms, spin-polarised): from 44 s (63 k-points) to 77 s (72 k-points) on 4 vCPUs, summing to 3.0 min.", "r²SCAN single point, 2 runs (56 atoms, spin-polarised, cell with vacuum): 76 s (16 k-points) and 6.5 min (12 k-points) on 16 vCPUs.", "r²SCAN relaxation in a fixed cell, 2 runs (56 atoms, spin-polarised, cell with vacuum): 88 s (16 k-points, 5 steps) and 2.3 min (8 k-points, 7 steps) on 16 vCPUs (AMD EPYC).", "r²SCAN relaxation in a fixed cell, 5 runs (spin-polarised, cell with vacuum): from 3.0 min (84 atoms, 16 k-points, 5 steps) to 5.8 min (84 atoms, 9 k-points, 9 steps) on 16 vCPUs (AMD EPYC), summing to 24 min.", "r²SCAN single point with band energies, 4 runs (spin-polarised): from 23 s (28 atoms, 32 k-points, bands at 1 k-point) to 8.6 min (84 atoms, 40 k-points, bands at 14 k-points, cell with vacuum) on 16 vCPUs (AMD EPYC), summing to 18 min.", "r²SCAN single point with band energies (28 atoms, 18 k-points, bands at 1 k-point, spin-polarised): 23 s on 4 vCPUs (AMD EPYC).", "HSE06 single point (28 atoms, 18 k-points, spin-polarised): 68 s on 16 vCPUs (Intel Xeon).", "PBEsol+U single point, 6 runs (28 atoms, 4 k-points, spin-polarised): 16 to 32 s each on 4 vCPUs, summing to 2.2 min.", "PBEsol+U search for the lowest filling of the orbitals (28 atoms, 4 k-points, spin-polarised, light settings): 16 s on 4 vCPUs (Intel Xeon Platinum 8488C).", "HSE06 single point (28 atoms, 18 k-points, spin-polarised): 3.3 min on 32 vCPUs (Intel Xeon).", "HSE06 single point, 3 runs (spin-polarised, cell with vacuum): from 9.0 min (56 atoms, 9 k-points) to 14 min (56 atoms, 6 k-points) on 16 vCPUs (AMD EPYC), summing to 34 min.", "Together these used 45 vCPU-hours.", "These runs were for 5 cuts of its faces together."]}}